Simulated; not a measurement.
{"formula": "LiCdRuF6", "space_group": "P-31c", "property": "band gap", "method": {"name": "HSE06, without phonons or spin–orbit coupling", "program": "dft", "known_error": "In our one test on a magnet of a 4d or 5d metal HSE06's gap was about 2 eV wider than the measured one, and in 44 magnetic insulators of 3d metals it missed by 0.7 eV on average."}, "notes": ["Excitations within a partly filled d shell can absorb light far below this gap.", "An atomic sphere holds only a third to three quarters of a 4d or 5d ion's spin.", "The remaining notes are on the crystal's structure and ground state.", "r²SCAN can choose the wrong magnetic order, or give one to a crystal that really has none."], "caution": "The crystal's structure or ground state is in some doubt; see the notes after the results.", "values": {"band_gap_eV": 2.78, "gap_type": "direct", "valence_top_at": "Γ", "conduction_bottom_at": "Γ", "least_direct_gap_eV": 2.78, "sizes_of_the_largest_moments_within_atomic_spheres_μB": {"Ru": 0.67}}, "structure": {"cell": {"a": 5.193, "c": 9.572}, "sites": [["Li", "2c", "1/3", "2/3", 0.25], ["Cd", "2b", 0, 0, 0], ["Ru", "2d", "2/3", "1/3", 0.25], ["F", "12i", 0.0021, 0.3506, 0.6367]], "relaxed_in": "r²SCAN", "starting_structure": "a calculated one from the Alexandria database"}, "ground_state": {"method": "r²SCAN", "program": "dft", "energy_above_hull_meV_per_atom": 30, "band_gap_eV": 0.88, "magnetic_order": "ferromagnetic", "kind_of_order_is_decided_in_this_method": false}, "notes_on_the_results": {"notes": ["Both edges belong to the minority spin.", "The remaining notes are on the crystal's structure and ground state.", "The magnetic order is undecided, since the lowest states are too close to rank with confidence.", "The ground state leaves out spin–orbit coupling, which is strong on Ru, and can change or remove the moments, and with them the order and any gap."]}, "run_times": {"this_property": ["HSE06 single point with band energies (18 atoms, 48 k-points, bands at 2 k-points, spin-polarised): 1.9 min on 16 vCPUs (Intel Xeon)."]}}